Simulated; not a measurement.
{"formula": "LaAuAs2", "space_group": "P4/nmm", "property": "orbital make-up of the electronic states", "method": {"name": "r²SCAN, with Löwdin's projections of the states", "program": "our DFT code", "known_error": "In our tests on 61 crystals, our DFT code and VASP agreed within 0.05 eV on a centre and 1 point on a share nine times in ten, but another choice of orbitals often changes a share by 10 to 60% of itself, and typically moves a centre by 0.1 eV, or by 0.3 for an early metal's d and 0.7 for a metal's p."}, "notes": ["Our DFT code projects the states on free atoms' orbitals, made orthogonal by Löwdin's method, and our own script averages over energy, so counts and shares are approximate.", "A shell's centre is the mean energy of the middle 80% of its filled states, over all its element's atoms, and its marks are the means around their 10% and 90% points. Its count includes its share of the bonds, so a formally empty shell has one too.", "Energies are from the Fermi level, and states are counted down to −12 eV, or −17 for La 5d, As 4s and As 4p. A shell may have gaps between its marks, so its centre is a mean and needn't be a level. Weight in a distant band can pull a mark far out, and the centre too.", "Densities of states are of both spins, and are converged to about 5%, except beside narrow peaks and in dips. Those at the Fermi level are averaged over about 0.1 eV, so beside a steep edge they take in its tail.", "The rest of the states lies in shells that aren't named, such as most elements' outer s, or in no orbital, as between the atoms. Most metals' empty p shells aren't projected on, so their neighbours' counts and shares take in part of that weight.", "The d shell of La is wide enough to take in part of the neighbours' states, so its weight in the filled states and at the Fermi level can be too high.", "The f shell of La is empty in the free atom, so its count is mixed in from other states, and its weight in the filled states and at the Fermi level depends much on the projection.", "These states are calculated without spin–orbit coupling, which would split Au 5d."], "caution": "The crystal's structure or ground state is in some doubt; see the notes after the results.", "structure": {"origin_choice": 2, "cell": {"a": 4.135, "c": 10.547}, "sites": [["La", "2c", 0.25, 0.25, 0.2661], ["Au", "2a", 0.75, 0.25, 0], ["As", "2b", 0.75, 0.25, 0.5], ["As", "2c", 0.25, 0.25, 0.8286]], "relaxed_in": "r²SCAN", "starting_structure": "a calculated one from the Alexandria database"}, "values": {"filled_shells": {"La 5d": {"electrons_per_atom": 2.1, "centre_eV": null, "lower_mark_eV": null, "upper_mark_eV": -0.6}, "La 4f": {"electrons_per_atom": 0.2, "centre_eV": -1.52, "lower_mark_eV": -5.7, "upper_mark_eV": -0.3}, "Au 5d": {"electrons_per_atom": 9.7, "centre_eV": -4.36, "lower_mark_eV": -5.8, "upper_mark_eV": -2.1}, "As 4s": {"electrons_per_atom": 1.7, "centre_eV": -10.54, "lower_mark_eV": -11.7, "upper_mark_eV": -6.3}, "As 4p": {"electrons_per_atom": 3.6, "centre_eV": -2.59, "lower_mark_eV": -6.2, "upper_mark_eV": -0.6}}, "states_at_the_fermi_level_per_eV_per_atom": 0.23, "mean_states_per_eV_per_atom_in_ranges_from_the_fermi_level": {"−1.5 to 0 eV": 0.72, "−0.3 to 0 eV": 0.23, "0 to 0.3 eV": 0.21, "0 to 1.5 eV": 0.17}, "shares_at_the_fermi_level_percent": {"As 4p": 64, "La 5d": 14, "Au 5d": 7, "La 4f": 7, "As 4s": 4, "the rest": 3}, "states_at_the_fermi_level_per_eV_per_atom_of_its_element": {"La 5d": 0.13, "La 4f": 0.062, "Au 5d": 0.069, "As 4s": 0.021, "As 4p": 0.3}}, "ground_state": {"method": "r²SCAN", "program": "our DFT code", "energy_above_hull_meV_per_atom": 34, "magnetic_order": "none"}, "notes_on_the_results": {"notes": ["Part of La 5d lies far down, among the s bands, which pull its lower mark down to −9.7 eV, and can pull its centre too, which comes out at −2.89 eV, so neither is given as a value.", "Within 1.5 eV of the Fermi level the density of states, per eV and atom and averaged over about 0.1 eV, is highest (1.02) at −1.30 eV. It stays above half of that from −1.73 to −0.28 eV, which reaches beyond those 1.5 eV. Within 1.5 eV of the Fermi level it is lowest (0.11) at +0.60 eV.", "The remaining notes are on the crystal's structure and ground state.", "Another structure of this formula, one built by analogy with a form of PrAuAs₂, in space group Pbcm, lies 28 meV per atom below the crystal."]}, "run_times": {"this_property": ["Our DFT code, r²SCAN single point with density of states (8 atoms, 324 k-points, 1,792-point k-mesh for the density of states): 20 s on 16 vCPUs (Intel Xeon)."]}}